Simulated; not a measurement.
{"formula": "IrCl6F2", "space_group": "P2_1/c", "property": "orbital make-up of the electronic states", "method": {"name": "r²SCAN+rVV10, with Löwdin's projections of the states", "program": "our DFT code", "known_error": "In our tests on 61 crystals, our DFT code and VASP agreed within 0.05 eV on a centre and 1 point on a share nine times in ten, but another choice of orbitals often changes a share by 10 to 60% of itself, and typically moves a centre by 0.1 eV, or by 0.3 for an early metal's d and 0.7 for a metal's p."}, "notes": ["Our DFT code projects the states on free atoms' orbitals, made orthogonal by Löwdin's method, and our own script averages over energy, so counts and shares are approximate.", "A shell's centre is the mean energy of the middle 80% of its filled states, over all its element's atoms, and its marks are the means around their 10% and 90% points. Its count includes its share of the bonds, so a formally empty shell has one too.", "What a shell has below the lowest energy that is counted, as in the 2s bands of N, O and F, is left out, so its count can be short.", "Energies are from the valence-band top, and states are counted down to −12 eV. A shell may have gaps between its marks, so its centre is a mean and needn't be a level. Weight in a distant band can pull a mark far out, and the centre too.", "The shares of the highest filled and the lowest empty state are means over any states that are degenerate with them. Those within 0.3 eV can differ, since a flatter band nearby can outweigh that state.", "The rest of the states lies in shells that aren't named, such as most elements' outer s, or in no orbital, as between the atoms. Most metals' empty p shells aren't projected on, so their neighbours' counts and shares take in part of that weight.", "These states are calculated without spin–orbit coupling, which would split Ir 5d.", "The remaining notes are on the crystal's structure and ground state.", "DFT overbinds the Cl₃⁻ ion. In our test of the free ion, Cl⁻ and Cl₂ bind by 1.07 eV in CCSD(T), but by 1.50 in r²SCAN and 1.29 in HSE06. So a crystal that holds it can seem more stable than it is, by about that difference for each ion. In our tests on three salts of Br₃⁻ and I₃⁻, which are measured from the solid halogens, r²SCAN and HSE06 differed by under 0.1 eV, against 0.6 to 0.7 for those of F₃⁻.", "Without a U, the gap in r²SCAN+rVV10 of a compound with moments on an open d shell can be several times too narrow.", "The magnetic orders were compared without spin–orbit coupling, which is strong on Ir, and can change which is lowest.", "r²SCAN+rVV10 can choose the wrong magnetic order, or give one to a crystal that really has none."], "caution": "The crystal's structure or ground state is in some doubt; see the notes after the results.", "structure": {"cell": {"a": 6.623, "b": 6.679, "c": 9.296, "beta": 109.33}, "sites": [["Ir", "2a", 0, 0, 0], ["Cl", "4e", 0.1828, 0.1992, 0.5231], ["Cl", "4e", 0.2972, 0.6833, 0.5032], ["Cl", "4e", 0.4263, 0.1813, 0.7473], ["F", "4e", 0.075, 0.5263, 0.7164]], "relaxed_in": "r²SCAN+rVV10", "starting_structure": "a calculated one from the Alexandria database"}, "values": {"filled_shells": {"Ir 5d": {"electrons_per_atom": 6.8, "centre_eV": -3.48, "lower_mark_eV": -6.3, "upper_mark_eV": -0.3}, "Cl 3p": {"electrons_per_atom": 4.9, "centre_eV": -3.09, "lower_mark_eV": -6.1, "upper_mark_eV": -1.0}, "F 2p": {"electrons_per_atom": 5.5, "centre_eV": -3.71, "lower_mark_eV": -6.1, "upper_mark_eV": -1.4}}, "shares_within_0.3_eV_of_the_valence_band_top_percent": {"Ir 5d": 47, "Cl 3p": 29, "F 2p": 22, "the rest": 1}, "shares_within_0.3_eV_of_the_conduction_band_bottom_percent": {"Ir 5d": 57, "F 2p": 23, "Cl 3p": 18, "the rest": 2}, "shares_of_the_highest_filled_state_percent": {"Ir 5d": 51, "Cl 3p": 25, "F 2p": 23, "the rest": 1}, "shares_of_the_lowest_empty_state_percent": {"Ir 5d": 56, "F 2p": 24, "Cl 3p": 18, "the rest": 2}}, "ground_state": {"method": "r²SCAN+rVV10", "program": "our DFT code", "energy_above_hull_meV_per_atom": 54, "magnetic_order": "antiferromagnetic", "kind_of_order_is_decided_in_this_method": false}, "notes_on_the_results": {"notes": ["The remaining notes are on the crystal's structure and ground state.", "The magnetic order is undecided, since the lowest states are too close to rank with confidence.", "The gap depends on the order: in r²SCAN+rVV10 and on the same k-points, another state, with a net moment of 1.0 μB per formula unit, has a gap that is 0.09 eV narrower.", "The ground state's band edges weren't searched for again with spin–orbit coupling, so its gap with that may be too wide."]}, "run_times": {"this_property": ["Our DFT code, r²SCAN+rVV10 single point with density of states (36 atoms, 60 k-points, 315-point k-mesh for the density of states, spin-polarised): 4.1 min on 16 vCPUs (Intel Xeon)."]}}